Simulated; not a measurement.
{"formula": "Fr2OsO3", "space_group": "P6_3/mmc", "property": "band gap", "method": {"name": "HSE06, without phonons or spin–orbit coupling", "program": "dft", "known_error": "In our one test on a magnet of a 4d or 5d metal HSE06's gap was about 2 eV wider than the measured one, and in 44 magnetic insulators of 3d metals it missed by 0.7 eV on average."}, "notes": ["HSE06's band edges were sought on its k-mesh, at points where the ground state's bands lie at or near their edges, and where its own levels pointed to a narrower gap. So a place that symmetry doesn't fix is usually taken from those bands, and is only rough.", "Excitations within a partly filled d shell can absorb light far below this gap.", "Spin–orbit coupling, which is left out, may change this gap.", "An atomic sphere holds only a third to three quarters of a 4d or 5d ion's spin.", "Coordinates of k are in the reciprocal axes of the conventional cell.", "The remaining notes are on the crystal's structure and ground state.", "Nearly all the compounds of Fr from which the hull is built are copies of like elements' compounds, so a missing competing phase is likelier than usual.", "The magnetic orders were compared without spin–orbit coupling, which is strong on Os, and can change which is lowest.", "r²SCAN+rVV10 can choose the wrong magnetic order, or give one to a crystal that really has none."], "structure": {"cell": {"a": 6.882, "c": 8.35}, "sites": [["Fr", "2a", 0, 0, 0], ["Fr", "2c", "1/3", "2/3", 0.25], ["Os", "2d", "1/3", "2/3", 0.75], ["O", "6h", 0.8158, 0.6316, 0.25]], "relaxed_in": "r²SCAN+rVV10", "starting_structure": "a guess, made by putting other elements into another crystal's structure, with its cell estimated from like compounds, by learned potentials and a fit to DFT's volumes"}, "values": {"band_gap_eV": 3.18, "gap_type": "indirect, but nearly direct", "valence_top_at": "K", "conduction_bottom_at": "near k = (0.17, 0.17, 0.47)", "least_direct_gap_eV": 3.2, "least_direct_gap_at": "near k = (0.17, 0.17, 0.47)", "band_gap_with_spin_orbit_eV": null, "sizes_of_the_largest_moments_within_atomic_spheres_μB": {"Os": 0.72, "O": 0.18}}, "ground_state": {"method": "r²SCAN+rVV10", "program": "dft", "energy_above_hull_meV_per_atom": 50, "band_gap_eV": 1.89, "band_gap_with_spin_orbit_eV": 1.56, "magnetic_order": "antiferromagnetic"}, "notes_on_the_results": {"notes": ["HSE06 with spin–orbit coupling isn't set up here for magnets. The change that the coupling makes in r²SCAN+rVV10 would leave a gap of 2.85 eV, but what it does to this partly filled shell there needn't hold in HSE06."]}, "run_times": {"this_property": ["HSE06 single point with band energies (12 atoms, 3×3×3 k-mesh, bands at 8 k-points, spin-polarised): 38 s on 32 vCPUs (AMD EPYC)."]}}